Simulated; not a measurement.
{"formula": "Ta3NbGa2C2", "space_group": "P3m1", "property": "electric field gradients and quadrupole couplings", "method": {"name": "r²SCAN", "program": "dft", "known_error": "In our tests on 74 crystals, 83 quadrupole couplings of various elements lay typically 10% from the measured ones, and within 25% four times in five, though small ones can be far off."}, "notes": ["The gradients are for atoms at rest. Vzz is the tensor's principal value of largest size. A coupling is the size of eQVzz/h, for the isotope's tabulated quadrupole moment Q (Stone, IAEA, INDC(NDS)-0833, 2021). A site's number counts its element's sites in the structure's order.", "Spin–orbit coupling is left out, which can move the gradients at and beside Ta. In our tests it moved some heavy elements' by next to nothing, and Bi's in Bi₂Se₃ by over half."], "values": {"sites": {"Ta1": {"Vzz_1e21_V_per_m2": 9.28, "asymmetry": 0.0, "isotope": "181Ta", "quadrupole_coupling_size_MHz": 711, "highest_NQR_line_MHz": 152}, "Ta2": {"Vzz_1e21_V_per_m2": 8.49, "asymmetry": 0.0, "isotope": "181Ta", "quadrupole_coupling_size_MHz": 651, "highest_NQR_line_MHz": 139}, "Ta3": {"Vzz_1e21_V_per_m2": 8.62, "asymmetry": 0.0, "isotope": "181Ta", "quadrupole_coupling_size_MHz": 661, "highest_NQR_line_MHz": 142}, "Nb": {"Vzz_1e21_V_per_m2": 3.64, "asymmetry": 0.0, "isotope": "93Nb", "quadrupole_coupling_size_MHz": 28.1, "highest_NQR_line_MHz": 4.69}, "Ga1": {"Vzz_1e21_V_per_m2": -13.3, "asymmetry": 0.0, "Vzz_axis": "along c", "isotope": "69Ga", "quadrupole_coupling_size_MHz": 54.9, "highest_NQR_line_MHz": 27.5}, "Ga2": {"Vzz_1e21_V_per_m2": -12.8, "asymmetry": 0.0, "Vzz_axis": "along c", "isotope": "69Ga", "quadrupole_coupling_size_MHz": 53.0, "highest_NQR_line_MHz": 26.5}, "C1": {"Vzz_1e21_V_per_m2": 0.16, "asymmetry": 0.0}, "C2": {"Vzz_1e21_V_per_m2": 0.15, "asymmetry": 0.0}}}, "structure": {"cell": {"a": 3.114, "c": 13.563}, "sites": [["Ta", "1a", 0, 0, 0], ["Ta", "1a", 0, 0, 0.318], ["Ta", "1b", "1/3", "2/3", 0.499], ["Nb", "1b", "1/3", "2/3", 0.8188], ["Ga", "1a", 0, 0, 0.6588], ["Ga", "1b", "1/3", "2/3", 0.159], ["C", "1c", "2/3", "1/3", 0.4086], ["C", "1c", "2/3", "1/3", 0.9106]], "relaxed_in": "r²SCAN", "starting_structure": "a calculated one from the Open Quantum Materials Database"}, "ground_state": {"method": "r²SCAN", "program": "dft", "energy_above_hull_meV_per_atom": 9, "magnetic_order": "none"}, "notes_on_the_results": {"notes": ["By Löwdin's projections, Ga1's p orbital along the axis of Vzz holds 0.99 electrons, and the two across it 0.65 each on average; Ga2's p orbital along the axis of Vzz holds 1.01 electrons, and the two across it 0.67 each on average. These counts move charge from anions to cations, so they compare only between sites with like neighbours, and to about 0.03 electron. In our tests such counts followed large changes of a gradient, but not always those of about 10%.", "At Ta1, Ta2, Ta3, Nb, C1 and C2, a coarser mesh of k-points may change the gradient by up to a quarter, or by 0.04 × 10²¹ V/m² where it is small."]}, "run_times": {"this_property": ["r²SCAN single point with electric field gradients, 2 runs (8 atoms): 10 s (2,000 k-points) and 25 s (3,528 k-points) on 16 vCPUs (AMD EPYC).", "r²SCAN single point (8 atoms, 972 k-points): 33 s on 4 vCPUs (AMD EPYC).", "Together these used 12 vCPU-minutes."]}}